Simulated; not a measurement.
{"material": "amorphous Al₇₀Hf₁₈Si₁₂ oxynitride with 50% N", "nominal_atomic_percent": {"Al": 30.17, "Hf": 7.76, "N": 28.45, "O": 28.45, "Si": 5.17}, "how_its_cells_were_made": "The learned potential PET-MAD-S 1.6 cooled 6 melts of about 101 atoms (starting temperature 3700 to 4300 K) at 80 to 95 K/ps, with its pressure corrected to DFT's, to 45% of their starting temperature, and then to 300 K in a few ps. VASP, in r²SCAN+rVV10 without spin, then relaxed each glass's atoms and volume at 0 K. Springs kept the hot anions from pairing. So fast a quench leaves more disorder than a real glass has, and the composition may really crystallise or unmix.", "cells": 6, "density": {"method": "The volume that VASP's r²SCAN+rVV10 gave after the learned potential's quench.", "known_error": "It was 4% from the measured density (root mean square) in 45 oxide glasses and dense films.", "g_per_cm3": 4.74}, "thermal_conductivity": {"method": "Calculated by the harmonic theory of Allen and Feldman, in r²SCAN+rVV10 without spin, by our plane-wave PAW DFT code. That relaxed each cell's atoms again at its volume, to 0.003 eV/Å, and found its force constants by perturbation theory, at 500 eV and Γ. They were interpolated to 4×4×4 wavevectors, with the long-ranged forces of the Born charges. A mode's diffusivity sums its couplings to the others by the heat flux, and we gave that sum's delta function a Gaussian's standard deviation of 1.5 to 1.6 meV, which is four spacings of the lower half of the modes. The modes have Bose–Einstein statistics, and the structure is frozen at every temperature. Anharmonicity, the long free paths of sound waves, any electrons' heat and a film's interfaces are left out.", "known_error": "It usually reads low, and it failed its check on films. For about 55 bulk oxide glasses at room temperature, it gave a median 0.8 of the measured value, and 0.65 to 1.1 for eight in ten. About a quarter of those were measured as diffusivities, which we multiplied by our own heat capacities. For 19 oxide and nitride films the median was 0.8 too, but that range was 0.5 to 1.6, and it predicted the changes between one laboratory's films no better than assuming none. In–Zn and In–Ga–Zn oxides read 0.45 to 0.75, and no oxide of Hf or Zr could be checked. Other temperatures are nearly unchecked, and the cold values can be much lower still, as Si₃N₄'s was at 100 K.", "numerical_tests": "In tests on three to fourteen oxide cells each, other k-points, a higher cutoff or HSE06 moved the value at 300 K by under 2%. Twice the atoms moved Al₂O₃'s by 2%, and SiO₂'s by −1 ± 8%. VASP's force constants, with our own sum, agreed within 3% in two cells.", "at_300_k_w_per_m_k": 1.11, "its_standard_error_over_the_cells": 0.03, "by_cell_at_300_k_w_per_m_k": {"1": 1.06, "2": 1.02, "3": 1.08, "4": 1.18, "5": 1.2, "6": 1.12}, "thermal_diffusivity_at_300_k_mm2_per_s": 0.464, "by_temperature_w_per_m_k": {"100 K": 0.401, "150 K": 0.649, "200 K": 0.849, "250 K": 1.0, "300 K": 1.11, "400 K": 1.26, "500 K": 1.34, "600 K": 1.4}}, "minimum_thermal_conductivity": {"method": "Cahill and Pohl's formula, for comparison, with the speeds of sound from Voigt's averages of VASP's r²SCAN+rVV10 elastic constants. For those a learned potential proposed how the ions follow a strain.", "known_error": "For about 75 oxides and nitrides, the value at 300 K was a median 1.0 times the measured one, and 0.7 to 1.6 for eight in ten. Such cells' Young's moduli average about a fifth under the measured ones, so the speeds are probably a tenth low.", "longitudinal_and_transverse_speeds_km_per_s": [7.11, 3.98], "at_300_k_w_per_m_k": 1.3, "at_high_temperature_w_per_m_k": 1.7}, "thermodynamics": {"method": "Our harmonic sums over the same r²SCAN+rVV10 modes of our DFT code, at constant volume.", "known_error": "They weren't checked against measurements. They leave out anharmonicity, expansion, the glass transition and the configurational entropy.", "heat_capacity_j_per_g_k": {"100 K": 0.152, "150 K": 0.261, "200 K": 0.36, "250 K": 0.441, "300 K": 0.506, "400 K": 0.596, "500 K": 0.651, "600 K": 0.685}, "vibrational_entropy_at_300_k_j_per_k_and_mole_of_atoms": 13.8, "zero_point_energy_mev_per_atom": 89.9}, "vibrations": {"method": "Our sums over the same harmonic r²SCAN+rVV10 modes and Allen–Feldman diffusivities of our DFT code, with the cells pooled. A participation ratio is 1 where all atoms share a mode's energy equally.", "known_error": "They weren't checked against measurements. In four cells of various glasses, VASP's wavenumbers agreed within about 5 cm⁻¹ (root mean square). So small a cell describes the lowest band poorly, and overstates a localised mode's participation ratio.", "columns": ["per cent of the modes", "their mean diffusivity in mm²/s", "per cent of the conductivity at 300 K", "their mean participation ratio at Γ", "per cent of the infrared intensity at Γ, by the Born charges of every cell"], "by_wavenumber_per_cm": {"0 to 100": [3.8, 0.772, 9.7, 0.1, 0.5], "100 to 200": [10.8, 0.488, 16.7, 0.26, 2.3], "200 to 300": [13.5, 0.547, 21.7, 0.44, 4.4], "300 to 400": [13.5, 0.532, 19.0, 0.44, 8.5], "400 to 500": [12.7, 0.463, 13.6, 0.43, 12.3], "500 to 600": [12.5, 0.368, 8.9, 0.39, 18.1], "600 to 700": [11.0, 0.285, 4.9, 0.33, 21.0], "700 to 800": [9.5, 0.26, 3.1, 0.26, 15.1], "800 to 900": [7.1, 0.243, 1.7, 0.18, 9.4], "900 to 1000": [3.8, 0.178, 0.5, 0.09, 5.0], "1000 to 1100": [1.7, 0.112, 0.1, 0.05, 2.9], "1100 to 1200": [0.2, 0.051, 0.0, 0.03, 0.5]}}, "dielectric_response": {"method": "Perturbation theory in r²SCAN+rVV10 by our DFT code, on a shifted 2×2×2 mesh, with the ions' part from the harmonic modes at Γ. One soft mode can dominate that part in a cell, so these are medians over every cell.", "known_error": "These weren't themselves checked against measurements. In 356 oxide cells both constants were a median 2% above those of a method in VASP, whose static constant erred by about 25% against measured oxides. That one was 1.6 to 1.8 times too high for five of nine films with much La or Zr, and only 0.4 to 0.6 of the four highest measured constants, those of Nb₂O₅, SrTa₂O₆, LaLuO₃ and a bismuth borate.", "electronic_dielectric_constant": 4.04, "static_dielectric_constant": 12.7, "mean_born_charges_e": {"Al": 2.78, "Hf": 4.42, "N": -2.56, "O": -2.16, "Si": 3.19}}, "run_times": ["r²SCAN+rVV10 relaxation, perturbation theory with a field and Allen–Feldman sums in our DFT code, 6 runs (100 to 102 atoms): 414 to 554 s each on 16 vCPUs (AMD EPYC, Intel Xeon)."]}